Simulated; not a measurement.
{"step": "HCOOH* → CHOH* + O*", "covered_by": "C6H6*, 2 in the cell, or 1.2 a nm²", "abbreviations": {"C6H6": "benzene, C6H6"}, "face": "Mo(321)", "about": "Part of a network of reactions for the thermal atomic layer deposition of Mo on itself. The slab was cut from the crystal at rev-vdW-DF2's lattice (a = 3.149 Å), and is 8.2 Å thick, with its lowest 45% of atoms held. It has narrow (110) terraces, between close-packed steps. In rev-vdW-DF2's tests of this slab with Cl, CO and an adatom, a finer k-mesh than the energies' moved an energy of adsorption by up to 0.02 eV (0.9%), a wider cell (where the site was the same) by 0.010 eV (0.5%), and more held layers by 0.007 eV (0.4%), where the percentages are of those energies' mean size.", "method": "Plane-wave PAW DFT in our DFT code. rev-vdW-DF2 made the structures and vibrations, from starts that learned potentials proposed, and r²SCAN+rVV10, optB88-vdW and RPBE are single points on those structures. optB88-vdW is close kin to rev-vdW-DF2, so their agreement shows little. RPBE has no dispersion, so it binds large fragments too weakly, to the slab and to each other. A star marks what is adsorbed. Energies are electronic, with no zero-point energy unless they say so. PET-MAD ran with D3 dispersion. The slab is Mo99, with its lowest 45 atoms held, in a cell of 1.67 nm² by 25 Å, with a dipole correction. Its k-mesh is 2×2 shifted for structures and 2×2 shifted for energies, which are extrapolated from a Gaussian smearing of 0.2 eV. Each energy had a search for lower electronic states. rev-vdW-DF2's also tested for a magnet, and the other methods have spin only where it found one. In a bond or a structure the slab's atoms are marked (s) and the layer's (l), and z is from the slab's highest atom under the layer alone. Atoms count as bonded within 1.22 times the sum of their covalent radii plus 0.1 Å, and hollows of different stacking aren't told apart. Wavenumbers are with the slab held still, so by the reduced mass the stretch of a bond to one of its atoms is too low, by up to about half where that atom is much the lighter. The layer is held still too, so the stretch of a heavy atom's bond to one of its light atoms can be several times too low. The layer's copies are spectators, and whatever the equation names is added to them. Every structure has that same count, which stay whole on the slab but are arranged anew, and its energy is taken against the layer alone, as its own search arranged it, which needn't be the lowest way. What is added can squeeze the spectators into the rest of a small cell, which can cost more than on a wide face at this coverage. Only a metal atom that is added, bare or in a complex, may bond to spectators, and not if one of its ligands is their like. Any other bond to one counts as another species, and so as another step. Whether such a layer would form, or last at a process's temperature, isn't tested here. Each reactant and product is at its lowest found, in a cell of its own with the whole layer.", "the_layer_alone_in_rev-vdW-DF2": {"copies_by_their_bonds": {"C to 1 Mo (×2); C to 2 Mo (×4)": 2}}, "search": "The learned potential PET-MAD began 18 scans and 40 guesses with the bonds half made, tried tops in 64 further arrangements of the spectators, and refined the lowest. DFT tried 3 of its lowest paths, and a lower one may exist. Moves between sites, of the spectators too, are taken to be faster than the step.", "known_errors": ["Against 15 barriers of small molecules on Ru, Rh, Ir and NiAl, derived from measurements (three are those of functionals that match molecular beams, one of them RPBE), the mean absolute error was 0.41 eV (46% of the mean size) in rev-vdW-DF2, 0.50 (55%) in r²SCAN+rVV10, 0.35 (39%) in optB88-vdW and 0.16 (18%) in RPBE. On average rev-vdW-DF2 put the 7 from the gas 0.56 eV (77%) too low, the 5 splittings on the surface 0.29 eV (31%) too low and the 3 recombinations 0.28 eV (22%) too high. In rev-vdW-DF2, 29 differences between them of over 0.2 eV (0.87 on average) were 58% off, and 86% had the right sign. So rev-vdW-DF2 missed our pass mark (0.2 eV and 25%, with differences under 50% off and 85% right in sign). RPBE met it. Trends between faces are barely tested. No measured case had a halogen, a precursor or a large ligand, or was on Mo or a silicide.", "That check is of clean faces. Among spectators only two values were checked, water's binding among O on Ru and CO's barrier to burning among O on Rh (with 0.44 of a layer, against the measured 0.5), and the mean absolute error was 0.18 eV (20% of the mean size) in rev-vdW-DF2, 0.33 (37%) in r²SCAN+rVV10, 0.18 (21%) in optB88-vdW and 0.27 (30%) in RPBE. These are too few for a pass.", "A lower arrangement may exist. A fragment that is no step's reactant has seldom had such a start.", "Of 161 random states and tops on covered faces, a search twice as long from another seed found one lower by over 0.1 eV for 29 (18%), by 1.12 eV at most, and only a higher one for 25. It found one for 1 of the 2 that had none.", "In 14 random cases with no spin in the narrower cells, VASP's r²SCAN+rVV10 gave the saddles' heights over their two ends within 0.008 eV of this program's on average (1.0% of their mean size), and 0.04 eV at worst."], "outcome": "The top is a saddle that was converged on DFT's forces, with a negative curvature along its mode. DFT relaxations from its two sides gave the structures before and after it. Those could stop at 0.05 eV/Å, so either may be a shelf and no true minimum.", "top_above_the_reactants_eV": {"covered": {"rev-vdW-DF2": 0.48, "r²SCAN+rVV10": 0.53, "optB88-vdW": 0.48, "RPBE": 1.0, "range": "0.52 eV, 84% of their mean size (0.05 eV without RPBE)"}, "clean": {"rev-vdW-DF2": 0.4, "r²SCAN+rVV10": 0.44, "optB88-vdW": 0.39, "RPBE": 0.89}}, "top_above_the_free_molecule_eV": {"covered": {"rev-vdW-DF2": -1.34, "r²SCAN+rVV10": -1.57, "optB88-vdW": -1.35, "RPBE": -0.07, "range": "1.50 eV, 139% of their mean size (0.23 eV without RPBE)", "signs": "agree"}, "clean": {"rev-vdW-DF2": -1.36, "r²SCAN+rVV10": -1.6, "optB88-vdW": -1.37, "RPBE": -0.18}}, "top_above_the_products_eV": {"covered": {"rev-vdW-DF2": 1.64, "r²SCAN+rVV10": 1.72, "optB88-vdW": 1.7, "RPBE": 2.11, "range": "0.47 eV, 26% of their mean size (0.08 eV without RPBE)"}, "clean": {"rev-vdW-DF2": 1.51, "r²SCAN+rVV10": 1.57, "optB88-vdW": 1.49, "RPBE": 1.65}}, "reaction_energy_eV": {"covered": {"rev-vdW-DF2": -1.16, "r²SCAN+rVV10": -1.19, "optB88-vdW": -1.22, "RPBE": -1.11, "range": "0.11 eV, 9% of their mean size (0.06 eV without RPBE)", "signs": "agree"}, "clean": {"rev-vdW-DF2": -1.11, "r²SCAN+rVV10": -1.12, "optB88-vdW": -1.1, "RPBE": -0.76}}, "rise_of_the_top_from_the_clean_face_eV": {"rev-vdW-DF2": 0.02, "r²SCAN+rVV10": 0.03, "optB88-vdW": 0.02, "RPBE": 0.1, "range": "0.08 eV, of values near zero (0.01 eV without RPBE)", "signs": "too near zero to tell"}, "rates": {"about": "By transition-state theory, at kT/h over the highest in free energy of the top and the two sides, with no tunnelling, diffusion or count of equivalent paths. Where two fragments meet, a constant is per site, and is to be multiplied by both coverages. The adsorbate's atoms vibrate harmonically on a rigid slab, with imaginary modes and those under 50 cm⁻¹ raised to that, which understates the entropy of what is loosely bound. They leave out the layer's own vibrations and the entropy of its arrangements.", "°C": [200, 300, 400], "forward": {"rev-vdW-DF2_zero_point_change_to_the_top_eV": -0.07, "rev-vdW-DF2_prefactor_over_the_top_at_300_°C_per_s": "3.0e+12", "log10_rate_constant_per_s": {"rev-vdW-DF2": [8.1, 8.9, 9.5], "r²SCAN+rVV10": [7.5, 8.4, 9.1], "optB88-vdW": [8.0, 8.9, 9.4], "RPBE": [2.5, 4.3, 5.6], "range": [5.6, 4.6, 3.9], "range_without_RPBE": [0.6, 0.5, 0.4]}}, "backward": {"rev-vdW-DF2_zero_point_change_to_the_top_eV": -0.02, "rev-vdW-DF2_prefactor_over_the_top_at_300_°C_per_s": "3.4e+12", "log10_rate_constant_per_s": {"rev-vdW-DF2": [-4.8, -1.7, 0.4], "r²SCAN+rVV10": [-5.7, -2.5, -0.2], "optB88-vdW": [-5.4, -2.2, 0.0], "RPBE": [-9.7, -5.8, -3.1], "range": [4.9, 4.1, 3.5], "range_without_RPBE": [0.9, 0.8, 0.6]}}, "from_the_gas": {"about": "Of an ideal gas that is trapped at every collision, and then either leaves or takes this step, on 15 sites a nm². It assumes a free way to where the path begins, which may be a ready hole in the layer, so the real chance may be orders of magnitude lower.", "collisions_per_site_and_s_at_10_Pa": [12000.0, 11000.0, 10000.0], "log10_chance_per_collision_if_the_way_in_is_free": {"rev-vdW-DF2": [0.0, 0.0, 0.0], "r²SCAN+rVV10": [0.0, 0.0, 0.0], "optB88-vdW": [0.0, 0.0, 0.0], "RPBE": [-3.6, -3.7, -3.8], "range": [3.6, 3.7, 3.8], "range_without_RPBE": [0.0, 0.0, 0.0]}}}, "in_rev-vdW-DF2": {"apart": {"HCOOH*": "O to 1 Mo (×2); C to 2 Mo", "CHOH*": "C to 2 Mo; O to 1 Mo", "O*": "O to 2 Mo"}, "along_the_path": {"before": {"eV_against_the_top_on_the_structures_mesh": -0.23, "parting_O1–C2_Å": 1.42, "bonded": "O to 3 Mo; C to 2 Mo; O to 1 Mo"}, "top": {"eV_against_the_top_on_the_structures_mesh": 0.0, "parting_O1–C2_Å": 1.79, "bonded": "O to 3 Mo; C to 2 Mo; O to 1 Mo"}, "after": {"eV_against_the_top_on_the_structures_mesh": -1.36, "parting_O1–C2_Å": 3.05, "bonded": "O to 2 Mo; C to 3 Mo; O to 1 Mo"}}, "at_the_top": {"bonds_to_the_slab_Å": {"O1–Mo(s)": [2.07, 2.13, 2.22], "C2–Mo(s)": [2.2, 2.59], "O4–Mo(s)": [2.29]}, "own_bonds_Å": {"C2–H3": 1.1, "C2–O4": 1.43, "O4–H5": 0.99}, "bader_charge_e": -1.28, "bader_charges_e": {"O1": -1.04, "C2": 0.27, "H3": 0.05, "O4": -1.1, "H5": 0.54}, "work_function_eV": {"the_layer_alone": 3.82, "with_it": 3.74}, "wavenumbers_cm-1": "501i 119 228 292 304 319 393 449 519 895 989 1149 1195 2913 3240", "to_the_nearest_spectators_Å": ["H3–H(l) 2.63", "O4–H(l) 2.77"], "structure_Å": "O1 0.00 0.00 0.58; C2 -1.11 1.38 0.82; H3 -1.57 0.92 1.71; O4 -0.15 2.36 1.20; H5 0.73 1.92 1.35; Mo(s) -0.57 0.42 -1.52; Mo(s) -0.46 -1.91 -0.06; Mo(s) 2.00 -0.29 -0.10; Mo(s) -2.52 2.02 -0.75; Mo(s) -0.18 3.41 -0.84; H(l) -4.12 0.34 1.96; H(l) 1.32 4.57 2.01"}}, "notes": ["Some of the clean face's values are from a cell of another width."], "doubts": ["The barrier to getting through the layer from the gas has no estimate here, and may be what limits this step."], "run_times": ["a search for a fragment's layers with the learned potential PET-MAD (207 atoms): 6,317 s on 16 vCPUs (AMD EPYC).", "anneals by molecular dynamics, and relaxations with a learned potential, and not DFT (123 atoms): 147 s on one shared H100.", "relaxations with a learned potential, and not DFT (123 atoms): 2 s on one shared H100.", "rev-vdW-DF2 relaxation of a slab in our DFT code, 4 runs (123 atoms): 201 to 451 s each on 16 vCPUs (AMD EPYC).", "rev-vdW-DF2 single point on a slab in our DFT code, with a search for lower electronic states, 4 runs (123 to 128 atoms): 87 to 1,463 s each on 16 vCPUs (AMD EPYC, Intel Xeon).", "a search for a fragment's poses with the learned potential PET-MAD (104 atoms): 499 s on 16 vCPUs (Intel Xeon).", "a search for a step's saddles with the learned potential PET-MAD, 2 runs (104 to 128 atoms): 626 to 1,129 s each on 16 vCPUs (AMD EPYC, Intel Xeon).", "a search for a fragment's poses among spectators with the learned potential PET-MAD (128 atoms): 425 s on 16 vCPUs (Intel Xeon).", "rev-vdW-DF2 search for a saddle and its ends in our DFT code, with the learned potential PET-MAD choosing the steps (128 atoms): 13,435 s on 16 vCPUs (Intel Xeon).", "r²SCAN+rVV10 single point on a slab in our DFT code, with a search for lower electronic states, 2 runs (123 to 128 atoms): 305 to 324 s each on 16 vCPUs (AMD EPYC, Intel Xeon).", "optB88-vdW single point on a slab in our DFT code, with a search for lower electronic states, 2 runs (123 to 128 atoms): 72 to 144 s each on 16 vCPUs (AMD EPYC, Intel Xeon).", "RPBE single point on a slab in our DFT code, with a search for lower electronic states, 2 runs (123 to 128 atoms): 43 to 158 s each on 16 vCPUs (AMD EPYC, Intel Xeon).", "rev-vdW-DF2 force constants of an adsorbate by finite differences in our DFT code (128 atoms): 1,249 s on 16 vCPUs (Intel Xeon)."]}